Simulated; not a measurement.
{"formula": "ScTiSnN", "space_group": "P6_3mc", "property": "optical response and colour of a metal", "method": {"name": "r²SCAN", "program": "dft", "known_error": "In our tests on 21 metals, its reflectance near 633 nm missed the measured one by 4 percentage points in the median, but by 19 to 28 in copper, TiN and AuAl₂, and in an earlier test by 38 in VN."}, "notes": ["The spectrum is that of independent particles, without local fields or spin–orbit coupling. The free electrons' damping isn't calculated, but taken as 0.1 eV. The transitions between bands are smeared by 0.1 eV, and their lifetimes, which would smooth peaks and dips, are left out.", "A reflectance is a flat surface's at normal incidence, and the colour is that of its mirror reflection in daylight. They and ε are means over polarisations. The film is free-standing and has that mean ε, and the sunlight is AM1.5G. The sphere is far smaller than the wavelength, and a value for a range is a mean over photon energy.", "The lowest plasmon is taken as the first energy at which ε₁ rises through zero with an ε₂ under 2, or under 5 if that zero is sharp. The strongest peak of energy loss can lie far higher."], "values": {"unscreened_plasma_energy_of_free_electrons_eV": 4.63, "least_unscreened_plasma_energy_over_polarisations_eV": 2.82, "polarisation_of_plasmon_and_onset": "across c", "lowest_plasmon_eV": 6.83, "interband_onset_eV": null, "reflectance_percent": {"450 nm": 49, "550 nm": 49, "633 nm": 52, "650 nm": 53}, "permittivity_at_633_nm": {"ε1": 0.52, "ε2": 19}, "interband_ε2": {"0.5 eV": 40, "0.75 eV": 33, "1 eV": 16, "1.25 eV": 19, "1.5 eV": 21, "2 eV": 19, "3 eV": 12, "5 eV": 9.5}, "colour_CIELAB": {"L*": 76, "a*": 0, "b*": 1, "C*": 1}, "sunlight_absorbed_by_an_opaque_piece_percent": 45, "daylight_through_a_10_nm_film_percent": 26, "width_of_hyperbolic_range_eV": 0.0, "absorption_of_a_small_sphere_in_water_um2_per_um3": {"400 to 700 nm": 15, "700 to 1350 nm": 5.9}, "mean_interband_ε2_from_800_to_2500_nm": 25}, "structure": {"cell": {"a": 3.198, "c": 14.028}, "sites": [["Sc", "2b", "1/3", "2/3", 0], ["Ti", "2b", "1/3", "2/3", 0.3379], ["Sn", "2b", "1/3", "2/3", 0.6752], ["N", "2a", 0, 0, 0.4148]], "relaxed_in": "r²SCAN", "starting_structure": "a calculated one from the Open Quantum Materials Database"}, "ground_state": {"method": "r²SCAN", "program": "dft", "energy_above_hull_meV_per_atom": 51, "magnetic_order": "none"}, "notes_on_the_results": {"notes": ["The free electrons' plasma energy is 4.63 eV (5.3 across c and 2.8 along c). The plasmon is given for light polarised across c, where the crystal conducts best. That polarisation's ε₁ first rises through zero at 1.27 eV, but with an ε₂ of 23 that is too damped to count as a plasmon. The lowest zero that is sharp, or has little loss, is the plasmon at 6.83 eV. By axis, the lowest plasmons are: 6.83 eV (a zero at 1.27 eV is too damped) across c and none under 8 eV (a zero at 0.90 eV is too damped) along c.", "Up to 8 eV, the mean ε₂ of the transitions between bands has local peaks of 43 at 0.6 eV, 21 at 1.5 eV and 6.7 at 7.2 eV. For light polarised across c, the ε₂ of the transitions between bands is already over 1 at 0.3 eV, the lowest energy that is looked at, so no onset is given. A clear window, in which it stays under 1 just above the plasmon, is looked for only where the plasmon lies under 5 eV.", "At 633 nm, by axis, ε is −1.5 + 22i across c and 4.6 + 14i along c. Depending on the polarisation, it reflects 56% across c and 44% along c, a contrast of 12 points.", "The absorption of a small sphere of it in water has no strong, clear peak between 0.5 and 5 eV, but rises to 52 μm² per μm³ by 5 eV. The sphere's plasmon needs ε₁ near −3.5 and a small ε₂.", "From 1.78 eV to 4.77 eV, ε₁ is negative for one polarisation and positive for another, and that is the widest of several such stretches. But to count as hyperbolic it has to be larger in size than ε₂ in both, and no such range is 0.05 eV wide. Within that stretch it comes nearest at 3.92 eV, where ε is −2.6 + 11i across c and 4.0 + 11i along c."]}, "run_times": {"this_property": ["r²SCAN single point with independent-particle optics (8 atoms, 588 k-points, 102 bands, k·p interpolation between the k-points): 1.7 min on 4 vCPUs (Intel Xeon)."]}}